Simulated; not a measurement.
{"formula": "CuSnAsS4", "space_group": "Imma", "property": "relaxed structure and formation energy", "method": {"name": "r²SCAN", "program": "dft", "known_error": "On compounds other than oxides and halides in our tests, it missed measured formation enthalpies by 0.06 eV per atom and volumes by 1.6% on average. Its competing phases and elements may have used any of our builds. Put on one zero, their energies agreed within 0.13 meV per atom in nine of ten, but about one magnetic run in fifty ended in another state."}, "notes": ["A learned potential took the relaxation's first steps, and DFT finished it. No distortion of lower symmetry was looked for, except any that an order of spins or orbitals brings, so the crystal may be unstable against one.", "The values with spin–orbit coupling rest on a further run, with no atom moved. All the others leave it out.", "The hull is built from a list of measured and predicted phases of these elements, in the same method. Most of those were relaxed by a learned potential and then loosely by DFT, which in a few left the potential's cell as it was.", "In our tests the cohesive energies of 22 transition metals missed by 0.4 eV per atom on average, and a compound carries its elements' errors in proportion.", "A label such as S1 counts that element's sites, in the structure's order.", "Our list of phases has no other structure of this formula, so none was compared.", "r²SCAN puts Cu's and Ag's filled d levels too high, so such a compound's gap is typically 0.6 to 1.1 eV too narrow, and can close."], "caution": "Some of these results are doubtful; see the notes after them.", "structure": {"cell": {"a": 7.319, "b": 7.501, "c": 10.314}, "sites": [["Cu", "4e", 0, 0.25, 0.634], ["Sn", "4a", 0, 0, 0], ["As", "4c", 0.25, 0.25, 0.25], ["S", "8h", 0, 0.0071, 0.2481], ["S", "8i", 0.2452, 0.25, 0.9989]], "relaxed_in": "r²SCAN", "before_relaxation": {"source": "a calculated one from the Alexandria database", "space_group": "Imma", "cell": {"a": 7.378, "b": 7.568, "c": 10.388}, "sites": [["Cu", "4e", 0, 0.25, 0.634], ["Sn", "4a", 0, 0, 0], ["As", "4c", 0.25, 0.25, 0.25], ["S", "8h", 0, 0.0082, 0.2489], ["S", "8i", 0.2456, 0.25, 0.9991]]}}, "values": {"formation_energy_eV_per_atom": -0.308, "energy_above_hull_meV_per_atom": 60, "cohesive_energy_eV_per_atom": 3.43, "band_gap_eV": 0.29, "gap_is_direct": false, "least_direct_gap_eV": 0.69, "density_g_per_cm3": 4.52, "volume_Å3_per_atom": 20.22, "magnetic_order": "none", "formation_energy_with_spin_orbit_eV_per_atom": -0.305, "band_gap_with_spin_orbit_eV": 0.3, "least_direct_gap_with_spin_orbit_eV": 0.69, "dimensions_of_bonding": 3, "is_polar": false, "nearest_neighbours_Å": {"Cu–S": 2.28, "Sn–S": 2.56, "As–S": 2.58}, "neighbours": {"Cu": "4 S (2 at 2.28 and 2 at 2.31 Å) [CuS₄ tetrahedron, angles 107 to 116°]", "Sn": "6 S (2 at 2.56 and 4 at 2.60 Å) [SnS₆ octahedron]", "As": "6 S (4 at 2.58 and 2 at 2.59 Å) [AsS₆ octahedron]", "S1": "1 Cu at 2.28 Å, 1 Sn at 2.56 Å and 2 As at 2.58 Å", "S2": "1 Cu at 2.31 Å, 1 As at 2.59 Å and 2 Sn at 2.60 Å"}, "shortest_distances_of_other_pairs_Å": {"Sn–Sn": 3.75}, "lowest_mixture_of_other_formulas": [{"formula": "SnS2", "space_group": "P-3m1", "share_of_atoms": 0.429, "formation_energy_eV_per_atom": -0.492, "structure_is_from": "the Materials Project"}, {"formula": "Cu9As4S12", "space_group": "R3", "share_of_atoms": 0.397, "formation_energy_eV_per_atom": -0.323, "structure_is_by_analogy": true}, {"formula": "As4S4", "space_group": "P2_1/c", "share_of_atoms": 0.095, "formation_energy_eV_per_atom": -0.169, "structure_is_from": "the Materials Project"}, {"formula": "As2S3", "space_group": "P2_1/c", "share_of_atoms": 0.079, "formation_energy_eV_per_atom": -0.168, "structure_is_from": "the Materials Project"}], "energy_above_that_mixture_meV_per_atom": 60}, "notes_on_the_results": {"notes": ["With a gap as narrow as this crystal's, r²SCAN can put the wrong valley lowest, as it does in Ge.", "Through its 4 S, Cu shares corners with 6 Sn and 6 As. Through its 6 S, Sn shares edges with 2 Sn and 4 As, and corners with 6 Cu. Through its 6 S, As shares edges with 4 Sn and 2 As, and corners with 6 Cu.", "The formation energy is relative to fcc Cu, grey Sn, black As (not its usual form) and orthorhombic S₈.", "No moments survive from a start with parallel spins.", "The band gap is indirect, from a point near k = (0.31, 0.54, 0) to Γ. The least direct gap lies at Γ. Here k is in the reciprocal axes of the conventional cell."]}, "run_times": {"relaxation_and_ground_state": ["The learned potential PET-MAD, first guess at the structure, which DFT may not use (14 atoms): 12 s on 4 vCPUs (AMD EPYC).", "r²SCAN single point, 6 runs (14 atoms): from 12 s (3×3×3 k-mesh, spin-polarised) to 37 s (192 k-points) on 4 vCPUs, summing to 1.8 min.", "r²SCAN relaxation (14 atoms, 4×4×4 k-mesh, 5 steps): 8 s on 16 vCPUs (AMD EPYC).", "r²SCAN single point with band energies (14 atoms, 72 k-points, bands at 94 k-points): 13 s on 16 vCPUs (AMD EPYC).", "r²SCAN single point with band energies, 2 runs (14 atoms, 72 k-points): 15 s (bands at 19 k-points) and 16 s (bands at 15 k-points) on 4 vCPUs (AMD EPYC).", "r²SCAN+SOC single point with band energies (14 atoms, 48 k-points, bands at 12 k-points): 18 s on 16 vCPUs (AMD EPYC).", "Together these used 20 vCPU-minutes."]}}